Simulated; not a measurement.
{"formula": "LiAlSi", "space_group": "F-43m", "property": "electronic permittivity and Born charges", "method": {"name": "HSE06 perturbation theory, with the ions held, on the structure from r²SCAN", "program": "dft", "known_error": "In our tests of HSE06 on 19 crystals without moments, the electronic permittivity was typically 2% from the measured one, and at worst 35% too low."}, "notes": ["The indices and the reflectance, at normal incidence, hold well below the gap and above the vibrations, and the polarisability is by Clausius and Mossotti's relation.", "The structure's stability wasn't tested in HSE06."], "caution": "Some of these results are doubtful; see the notes after them.", "values": {"electronic_permittivity": 13.0, "refractive_index": 3.61, "principal_refractive_indices": [3.606, 3.606, 3.606], "birefringence": 0.0, "reflectance_below_the_gap": 0.32, "electronic_polarisability_Å3_per_formula_unit": 9.89, "electronic_permittivity_tensor": [[13.0, 0, 0], [0, 13.0, 0], [0, 0, 13.0]], "born_charges_e": [{"site": "Li", "mean": 1.01}, {"site": "Al", "mean": 1.69}, {"site": "Si", "mean": -2.7}]}, "structure": {"cell": {"a": 5.918}, "sites": [["Li", "4a", 0, 0, 0], ["Al", "4b", 0.5, 0.5, 0.5], ["Si", "4c", 0.25, 0.25, 0.25]], "relaxed_in": "r²SCAN", "starting_structure": "a measured one from the Crystallography Open Database"}, "ground_state": {"method": "r²SCAN", "program": "dft", "energy_above_hull_meV_per_atom": 0, "magnetic_order": "none"}, "notes_on_the_results": {"notes": ["Where the gap without exact exchange is narrow or closed, as it is here, HSE06's electronic permittivity can be far off.", "The remaining notes are on the crystal's structure and ground state.", "In r²SCAN, a gap as narrow as this crystal's is often half the real one, or less."]}, "run_times": {"this_property": ["HSE06 single point (3 atoms, 5×5×5 k-mesh): 5 s on 16 vCPUs (AMD EPYC).", "HSE06 DFPT permittivity and Born charges with their ground state (3 atoms, 5×5×5 k-mesh, 8×8×8 non-uniform k-mesh for the field's response in a reduced basis, 3×3×3 k-mesh for the exact exchange in that response): 52 s on 16 vCPUs (AMD EPYC).", "Together these used 15 vCPU-minutes."]}}